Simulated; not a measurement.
{"formula": "KNi2O4", "space_group": "P-1", "property": "relaxed structure and formation energy", "method": {"name": "r²SCAN+U (U = 2.4 eV on Ni)", "program": "dft", "known_error": "On oxides and halides with a U in our tests, it missed measured formation enthalpies by 0.03 eV per atom and volumes by 1% on average. Its competing phases and elements may have used any of our builds. Put on one zero, their energies agreed within 0.13 meV per atom in nine of ten, but about one magnetic run in fifty ended in another state."}, "notes": ["A learned potential took the relaxation's first steps, and DFT finished it. No distortion of lower symmetry was looked for, except any that an order of spins or orbitals brings, so the crystal may be unstable against one.", "The hull is built from a list of measured and predicted phases of these elements, in the same method. Most of those were relaxed by a learned potential and then loosely by DFT, which in a few left the potential's cell as it was.", "The energies of the metals with a U, and of O₂, F₂ and Cl₂, each have a shift that is fitted to measured formation enthalpies.", "A label such as Ni1 counts that element's sites, in the structure's order.", "The formation energy is relative to bcc K, Ni's fitted energy and O₂'s fitted energy.", "Its gap is called direct or indirect in the zone of the magnetic cell, which is twice as large as the crystal's primitive cell and folds its bands.", "In our tests on oxides, the gap in r²SCAN with a U missed measured ones by 0.5 eV on average, and was about as often too wide as too narrow.", "r²SCAN+U can choose the wrong magnetic order, or give one to a crystal that really has none."], "caution": "Some of these results are doubtful; see the notes after them.", "structure": {"cell": {"a": 2.884, "b": 4.894, "c": 6.465, "alpha": 105.75, "beta": 91.29, "gamma": 92.19}, "sites": [["K", "1a", 0, 0, 0], ["Ni", "1f", 0.5, 0, 0.5], ["Ni", "1g", 0, 0.5, 0.5], ["O", "2i", 0.0211, 0.2105, 0.6549], ["O", "2i", 0.4763, 0.7335, 0.6582]], "relaxed_in": "r²SCAN+U (U = 2.4 eV on Ni)", "before_relaxation": {"source": "a guess, made by putting other elements into another crystal's structure, and relaxing or resizing it with learned potentials", "space_group": "P-1", "cell": {"a": 2.889, "b": 4.888, "c": 6.432, "alpha": 104.98, "beta": 91.35, "gamma": 91.98}, "sites": [["K", "1a", 0, 0, 0], ["Ni", "1f", 0.5, 0, 0.5], ["Ni", "1g", 0, 0.5, 0.5], ["O", "2i", 0.0203, 0.2094, 0.6543], ["O", "2i", 0.478, 0.7296, 0.6575]]}}, "values": {"formation_energy_eV_per_atom": -1.124, "energy_above_hull_meV_per_atom": 45, "band_gap_eV": 0.78, "gap_is_direct": false, "least_direct_gap_eV": 1.02, "density_g_per_cm3": 4.17, "volume_Å3_per_atom": 12.53, "magnetic_order": "antiferromagnetic", "kind_of_order_is_decided_in_this_method": true, "net_moment_μB_per_formula_unit": 0.0, "dimensions_of_bonding": 3, "is_polar": false, "nearest_neighbours_Å": {"Ni–O": 1.85, "K–O": 2.65}, "neighbours": {"K": "6 O (2 at 2.65, 2 at 2.68 and 2 at 2.70 Å)", "Ni1": "6 O (2 at 1.86 and 4 at 1.89 Å) [NiO₆ octahedron, angles 81 to 99°]", "Ni2": "6 O (2 at 1.85, 2 at 1.95 and 2 at 2.05 Å) [NiO₆ octahedron, uneven bonds, angles 81 to 99°]", "O1": "3 Ni (2 at 1.89 and 1 at 1.95 Å) and 1 K at 2.70 Å", "O2": "3 Ni (1 at 1.85, 1 at 1.86 and 1 at 2.05 Å) and 2 K at 2.65 and 2.68 Å"}, "shortest_distances_of_other_pairs_Å": {"Ni–Ni": 2.79, "K–K": 2.88, "K–Ni": 3.48}, "lowest_mixture_of_other_formulas": [{"formula": "NiO", "space_group": "Fm-3m", "share_of_atoms": 0.571, "formation_energy_eV_per_atom": -1.234, "structure_is_from": "the Materials Project"}, {"formula": "KO2", "space_group": "Immm", "share_of_atoms": 0.429, "formation_energy_eV_per_atom": -1.043, "structure_is_by_analogy": true}], "energy_above_that_mixture_meV_per_atom": 28}, "notes_on_the_results": {"notes": ["Through its 6 O, each Ni shares edges with 6 Ni. That count leaves out K.", "The crystal lies 45 meV per atom above another structure of this formula, one from our own calculations in space group P2_1/m. That structure has a formation energy of −1.169 eV per atom and 12.5 Å³ per atom, and is listed with 14 atoms in its primitive cell. On its own mesh of k-points, that structure's gap is 0.7 eV in r²SCAN+U (a full calculation may find another magnetic order, and a gap that differs by about 1 eV).", "The relaxed crystal is itself among the listed phases, one built by analogy with a form of KMn₂O₄.", "In rougher runs, whose k-points may differ, another magnetic order lies only 1.5 meV per magnetic atom above the one that is given, and has a gap in r²SCAN+U that is about 0.3 eV narrower.", "Occupations of the d shells' natural orbitals, out of 1 for each spin, with U = 2.4 eV on Ni: Ni1, 1.00, 0.99 × 2, 0.54, 0.53 in both spins; Ni2, majority 1.00, 0.99 × 3, 0.58 and minority 1.00, 0.99 × 2, 0.37, 0.25.", "The electrons with a U may settle in several states, and this is the lowest that a search found in this cell."]}, "run_times": {"relaxation_and_ground_state": ["The learned potential PET-OMat, first guess at the structure, which DFT may not use (7 atoms): 8 s on 4 vCPUs (AMD EPYC).", "r²SCAN+U single point, 16 runs: from 12 s (7 atoms, 150 k-points, light settings) to 24 s (7 atoms, 96 k-points, spin-polarised) on 4 vCPUs (Intel Xeon), summing to 4.8 min.", "r²SCAN+U single point, 11 runs (spin-polarised): from 4 s (14 atoms, 80 k-points, light settings) to 44 s (14 atoms, 240 k-points) on 16 vCPUs, summing to 3.1 min.", "r²SCAN+U search for the lowest filling of the orbitals, 3 runs (spin-polarised, light settings): from 23 s to 42 s (both of those: 7 atoms, 30 k-points) on 4 vCPUs (Intel Xeon), summing to 1.7 min.", "r²SCAN+U relaxation, 3 runs (7 atoms, spin-polarised): from 16 s (480 k-points, 2 steps) to 29 s (216 k-points, 9 steps) on 16 vCPUs (Intel Xeon), summing to 62 s.", "r²SCAN+U single point with band energies, 3 runs (14 atoms, 240 k-points, spin-polarised): from 30 s (bands at 15 k-points) to 66 s (bands at 414 k-points) on 16 vCPUs (Intel Xeon), summing to 2.1 min.", "Together these used 2.1 vCPU-hours."]}}